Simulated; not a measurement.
{"formula": "Co2CuGe2", "space_group": "Pmma", "property": "electric field gradients and quadrupole couplings", "method": {"name": "r²SCAN", "program": "dft", "known_error": "In our tests on 74 crystals, none a known magnet or with a U, 83 quadrupole couplings lay typically 10% from the measured ones, but small ones can be far off, and in four salts with nearly degenerate d orbitals Fe's Mössbauer splittings were mostly 1.6 to 3 times too large."}, "notes": ["The gradients are for atoms at rest. Vzz is the tensor's principal value of largest size. A coupling is the size of eQVzz/h, for the isotope's tabulated quadrupole moment Q (Stone, IAEA, INDC(NDS)-0833, 2021). A site's number counts its element's sites in the structure's order.", "The gradients are those of the magnetic state, whose order, uneven filling of the orbitals or slight distortion can give a site a gradient or an asymmetry that the structure's symmetry forbids. Where it makes a site's atoms differ, the largest is given. An NQR line leaves out the hyperfine field of that order, which would split it.", "The remaining notes are on the crystal's structure and ground state.", "r²SCAN puts the magnetic metals Cr, Fe and Co too low in energy beside many of their compounds, so one that has been made can seem unstable, most of all where that element is among its competing phases.", "r²SCAN can give a metal moments that are too large, or that the real one lacks, and can choose the wrong order."], "values": {"sites": {"Co1": {"Vzz_1e21_V_per_m2": -2.05, "asymmetry": 0.17, "isotope": "59Co", "quadrupole_coupling_size_MHz": 20.8, "highest_NQR_line_MHz": 4.45}, "Co2": {"Vzz_1e21_V_per_m2": -4.24, "asymmetry": 0.23, "isotope": "59Co", "quadrupole_coupling_size_MHz": 43.1, "highest_NQR_line_MHz": 9.19}, "Cu": {"Vzz_1e21_V_per_m2": 4.85, "asymmetry": 0.12, "Vzz_axis": "at 69° to its shortest bond (to Cu)", "isotope": "63Cu", "quadrupole_coupling_size_MHz": 25.8, "highest_NQR_line_MHz": 12.9}, "Ge1": {"Vzz_1e21_V_per_m2": 15.1, "asymmetry": 0.57, "isotope": "73Ge", "quadrupole_coupling_size_MHz": 71.5, "highest_NQR_line_MHz": 11.6}, "Ge2": {"Vzz_1e21_V_per_m2": -13.8, "asymmetry": 0.23, "isotope": "73Ge", "quadrupole_coupling_size_MHz": 65.3, "highest_NQR_line_MHz": 10.8}}}, "structure": {"cell": {"a": 4.96, "b": 3.831, "c": 6.626}, "sites": [["Co", "2a", 0, 0, 0], ["Co", "2e", 0.25, 0, 0.3413], ["Cu", "2d", 0, 0.5, 0.5], ["Ge", "2e", 0.25, 0, 0.6968], ["Ge", "2f", 0.25, 0.5, 0.1217]], "relaxed_in": "r²SCAN", "starting_structure": "a calculated one from the Materials Project"}, "ground_state": {"method": "r²SCAN", "program": "dft", "energy_above_hull_meV_per_atom": 25, "magnetic_order": "ferromagnetic"}, "notes_on_the_results": {"notes": ["By Löwdin's projections, Cu's d orbitals hold 9.71 electrons, and dxy + dx²−y² − (dxz + dyz)/2 − dz² is −0.01, with z along the axis of Vzz. These counts move charge from anions to cations, so they compare only between sites with like neighbours, and to about 0.03 electron. A positive imbalance makes Vzz more positive, but uneven p orbitals, which aren't counted, often outweigh it.", "At Co1, Co2, Ge1 and Ge2, a coarser mesh of k-points may change the gradient by up to a quarter, or by 0.04 × 10²¹ V/m² where it is small."]}, "run_times": {"this_property": ["r²SCAN single point with electric field gradients, 2 runs (10 atoms, spin-polarised): 2.6 min (1,512 k-points) and 2.9 min (3,024 k-points) on 16 vCPUs.", "r²SCAN single point (10 atoms, 720 k-points, spin-polarised): 57 s on 16 vCPUs (AMD EPYC).", "Together these used 1.7 vCPU-hours."]}}